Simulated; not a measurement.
{"series": "MoCpN* (Cp is cyclopentadienyl, C5H5), on the clean faces of conductors", "what_changes": "the face", "about": "These values are gathered from the members' own records, and the series may have further members that aren't given here. A pair of members is compared in the methods that have both. The methods disagree on it if two put it in opposite orders, each by more than any stated margin, and it's otherwise too close to tell if one is within that margin. Signs are counted likewise. A percentage is null where the mean size is within the margin. Agreement between methods doesn't show that they're right.", "quantities": [{"quantity": "the energy of Mo(solid) + 5 CH4(g) + NH3(g) → MoCpN* + 9 H2(g), in eV", "methods_and_checks": ["Plane-wave PAW DFT. rev-vdW-DF2 made the structures and vibrations, from starts that learned potentials proposed, and r²SCAN+rVV10, optB88-vdW and RPBE are single points on those structures. optB88-vdW is close kin to rev-vdW-DF2, so their agreement shows little, and RPBE has no dispersion, so it binds large fragments too weakly. A star marks what is adsorbed. Each fragment is alone in its cell on a clean face, where a film that grows is crowded and rough. Energies are electronic, with no zero-point energy unless they say so. Against 9 binding energies of H, O and small molecules on Ru, Rh and Ir, derived from measurements, the mean absolute error was 0.33 eV (29% of the mean size) in rev-vdW-DF2, 0.49 (43%) in r²SCAN+rVV10, 0.33 (29%) in optB88-vdW and 0.29 (25%) in RPBE. In rev-vdW-DF2, all of them were too strong. RPBE's error is mostly that of NH₃ and two alkanes, which it binds too weakly or not at all. In rev-vdW-DF2, 7 differences between them of over 0.2 eV (0.61 on average) were 25% off, and 100% had the right sign. So rev-vdW-DF2 missed our pass mark (0.2 eV and 25%, with differences under 50% off and 85% right in sign). Trends between faces are barely tested. No measured case had a halogen, a precursor or a large ligand, or was on Mo or a compound. In all 26 whole reactions that were checked against tabulated enthalpies (of metal halides, carbonyls and RuO₄), all four methods put the way from the gaseous precursor to the film too far uphill, by a mean 1.6 to 1.9 eV a molecule (47% to 57% of the mean size). Their spread doesn't show this error, and how it's shared among the steps is unknown."], "members": [{"member": "Mo(110)", "rev-vdW-DF2": 3.35, "r²SCAN+rVV10": 3.93, "optB88-vdW": 3.32, "RPBE": 5.44}, {"member": "Mo(111)", "rev-vdW-DF2": 2.97, "r²SCAN+rVV10": 3.53, "optB88-vdW": 2.95, "RPBE": 4.76}, {"member": "β-Mo₂N(001)", "rev-vdW-DF2": 4.57, "r²SCAN+rVV10": 5.23, "optB88-vdW": 4.45, "RPBE": 6.43}], "agreement": {"margin": 0.05, "all methods but RPBE": {"on_each_member's_sign": {"agree": 3, "disagree": 0}, "on_each_pair's_order": {"agree": 3, "disagree": 0}}, "all methods": {"on_each_member's_sign": {"agree": 3, "disagree": 0}, "on_each_pair's_order": {"agree": 3, "disagree": 0}}, "r²SCAN+rVV10 against rev-vdW-DF2": {"on_each_member's_sign": {"agree": 3, "disagree": 0}, "on_each_pair's_order": {"agree": 3, "disagree": 0}, "mean_difference": 0.6, "mean_absolute_difference_as_percent_of_the_mean_size": 16.5, "mean_absolute_difference_in_changes_between_members_as_percent_of_their_mean_size": 6.3}, "optB88-vdW against rev-vdW-DF2": {"on_each_member's_sign": {"agree": 3, "disagree": 0}, "on_each_pair's_order": {"agree": 3, "disagree": 0}, "mean_difference": -0.0567, "mean_absolute_difference_as_percent_of_the_mean_size": 1.6, "mean_absolute_difference_in_changes_between_members_as_percent_of_their_mean_size": 6.3}, "RPBE against rev-vdW-DF2": {"on_each_member's_sign": {"agree": 3, "disagree": 0}, "on_each_pair's_order": {"agree": 3, "disagree": 0}, "mean_difference": 1.91, "mean_absolute_difference_as_percent_of_the_mean_size": 52.7, "mean_absolute_difference_in_changes_between_members_as_percent_of_their_mean_size": 18.8}}}]}